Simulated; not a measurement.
{"material": "amorphous Ge₂₉Sb₁₈S₅₃", "nominal_atomic_percent": {"Ge": 29.0, "S": 53.0, "Sb": 18.0}, "how_its_cells_were_made": "A learned potential (a NEP) cooled 6 melts of about 100 atoms (starting temperature 1200 K) at 0.7 K/ps, under 0.3 GPa, and another, PET-MAD, annealed them. VASP, in r²SCAN+rVV10 without spin, then relaxed each glass's atoms and volume at 0 K. The melts were cooled under a load, which was chosen to bring six trial glasses near their measured densities. So fast a quench leaves more disorder than a real glass has, and the composition may really crystallise or unmix.", "cell": "Number 2 of 6. One cell's values scatter about the glass's.", "atoms_in_the_cell": {"Ge": 29, "S": 53, "Sb": 18}, "structure": {"method": "A learned potential's quench, last relaxed in r²SCAN+rVV10 by our DFT code.", "cubic_cell_side_angstrom": 13.791, "positions_angstrom": {"Ge": [[0.96, 3.96, 2.14], [5.37, 1.47, 7.73], [11.69, 11.41, 2.93], [12.47, 5.11, 13.5], [11.38, 6.33, 7.27], [11.65, 4.71, 3.83], [9.85, 8.54, 9.65], [5.48, 8.38, 4.57], [13.6, 13.11, 7.34], [11.31, 2.62, 11.57], [3.62, 3.44, 4.27], [8.0, 0.81, 6.38], [1.87, 10.99, 0.46], [8.14, 8.25, 6.77], [3.3, 10.61, 12.27], [4.47, 13.12, 4.83], [3.18, 2.88, 10.17], [3.06, 11.0, 3.29], [6.47, 7.69, 10.13], [3.48, 13.79, 12.76], [1.1, 11.38, 4.78], [7.65, 8.35, 12.25], [1.01, 0.39, 10.8], [9.86, 4.49, 1.78], [4.03, 3.02, 0.94], [5.59, 11.11, 2.74], [8.01, 3.15, 8.64], [7.27, 7.13, 1.75], [10.33, 11.88, 7.56]], "S": [[1.98, 2.19, 1.27], [3.98, 4.3, 6.32], [4.02, 4.9, 13.59], [9.88, 8.11, 11.81], [5.52, 9.2, 8.76], [11.2, 0.41, 11.36], [9.89, 12.35, 1.89], [2.86, 1.42, 4.73], [9.33, 1.19, 8.09], [8.33, 6.99, 8.87], [2.59, 12.69, 1.74], [12.19, 9.64, 1.66], [6.68, 10.22, 4.66], [6.32, 1.81, 9.72], [8.19, 5.57, 2.98], [8.79, 13.72, 4.54], [4.16, 8.55, 12.37], [12.12, 2.92, 13.65], [8.8, 1.17, 0.48], [0.08, 1.05, 8.7], [5.01, 12.05, 12.35], [0.59, 8.46, 12.91], [10.77, 4.52, 8.49], [3.48, 8.77, 5.5], [13.55, 7.71, 4.23], [6.78, 2.72, 6.31], [8.55, 8.92, 1.74], [13.71, 11.84, 13.48], [5.13, 1.54, 13.43], [5.82, 13.37, 3.09], [6.22, 13.27, 6.95], [10.25, 3.23, 5.07], [12.33, 0.02, 5.61], [5.29, 3.26, 2.79], [12.81, 5.85, 11.41], [9.74, 6.7, 5.84], [5.18, 7.53, 2.53], [1.81, 12.47, 6.68], [1.84, 8.51, 9.39], [13.07, 2.96, 3.17], [7.01, 6.51, 13.39], [2.26, 5.06, 3.55], [5.12, 5.91, 9.99], [1.24, 2.74, 11.51], [6.28, 6.82, 6.02], [9.16, 10.6, 9.21], [11.79, 8.06, 8.7], [9.3, 3.63, 11.42], [2.06, 9.4, 1.99], [3.38, 0.57, 10.27], [12.5, 11.45, 8.36], [0.49, 5.71, 0.87], [10.75, 6.24, 0.53]], "Sb": [[4.2, 7.48, 7.55], [5.3, 3.83, 11.67], [13.43, 9.47, 6.0], [2.82, 2.34, 7.36], [9.9, 11.4, 13.41], [11.29, 7.99, 3.27], [13.57, 13.3, 3.48], [10.35, 1.43, 3.3], [7.23, 10.4, 0.21], [10.79, 10.22, 5.15], [13.16, 3.87, 10.05], [2.24, 7.26, 11.51], [13.44, 5.31, 5.95], [13.27, 10.26, 11.65], [8.85, 0.01, 12.11], [1.82, 10.88, 10.07], [8.18, 3.46, 13.65], [11.95, 2.91, 6.93]]}}, "density": {"method": "The volume that VASP's r²SCAN+rVV10 gave after the learned potential's quench.", "known_error": "It was about 4% under the measured density in 32 chalcogenide glasses and films.", "g_per_cm3": 3.8}, "thermal_conductivity": {"method": "Calculated by the harmonic theory of Allen and Feldman, in r²SCAN+rVV10 without spin, by our plane-wave PAW DFT code. That relaxed the cell's atoms again at its volume, to 0.003 eV/Å, and found its force constants by perturbation theory, at 300 eV and Γ. They were interpolated to 4×4×4 wavevectors. The long-ranged forces of the Born charges are left out in this cell, and the levels there are smeared by 0.05 eV. A mode's diffusivity sums its couplings to the others by the heat flux, and we gave that sum's delta function a Gaussian's standard deviation of 0.52 meV, which is four spacings of the lower half of the modes. The modes have Bose–Einstein statistics, and the structure is frozen at every temperature. Anharmonicity, the long free paths of sound waves, any electrons' heat and a film's interfaces are left out.", "known_error": "It usually reads low, and it failed its check on changes. For about 35 chalcogenide glasses and films at room temperature, it gave a median of about 0.75 of the measured value, and 0.6 to 1.15 for eight in ten. Most bulk selenides read about 0.7, as did Ge₂Sb₂Te₅, the best-measured film, while one laboratory's films and two Te-rich glasses mostly read high. It followed the changes among bulk Ge–Ga–Se glasses, but among like tellurides it did worse than assuming none. Other temperatures are unchecked, and many such glasses soften or crystallise below 600 K.", "at_300_k_w_per_m_k": 0.175, "along_x_y_and_z_at_300_k_w_per_m_k": [0.159, 0.144, 0.221], "by_temperature_w_per_m_k": {"100 K": 0.146, "150 K": 0.161, "200 K": 0.168, "250 K": 0.172, "300 K": 0.175, "400 K": 0.177, "500 K": 0.179, "600 K": 0.179}, "notes_on_the_results": {"cautions": ["Its response to a field was very uneven, or off by over 10% by the program's estimate, so it was run again without the field."]}}, "run_times": ["r²SCAN+rVV10 relaxation, perturbation theory with a field and Allen–Feldman sums in our DFT code (100 atoms): 649 s on 16 vCPUs (AMD EPYC).", "r²SCAN+rVV10 relaxation, perturbation theory and Allen–Feldman sums in our DFT code (100 atoms): 536 s on 16 vCPUs (AMD EPYC)."]}